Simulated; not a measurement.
{"formula": "LaRuBN", "space_group": "P4/nmm", "property": "surface energy and work function", "of": {"face": "(0 0 1)", "termination": "N, with La at 0.13 Å beneath it as cut"}, "method": {"name": "r²SCAN on a slab", "program": "dft", "known_error": "In our r²SCAN tests, work functions were 0.2 eV too low on average and up to 0.7 (37 faces of 16 crystals), and five elements' mean surface energies within 21% of measurement; compounds' are untested."}, "notes": ["The surface stress is rough: in our test on one face of a metal, it went from 0.8 to 1.9 N/m with the mesh and the thickness.", "The cut breaks 28.1 La–La (3.78 Å) and 14.0 La–N (2.55 Å) bonds per nm², for the two new faces together.", "The slab is bare and stoichiometric. A learned potential (PET-OMat) chose its cut and starting positions, from which r²SCAN relaxed it. A reconstruction may have been missed, and no other thickness was tried."], "caution": "Some of these results are doubtful; see the notes after them.", "values": {"surface_energy_J_per_m2": 0.88, "work_function_eV": 2.07, "tensile_surface_stress_averaged_over_directions_N_per_m": 3.0, "outer_atoms_move_out_from_slab_middle_A": {"N": -0.01}}, "structure": {"origin_choice": 2, "cell": {"a": 3.774, "c": 7.87}, "sites": [["La", "2c", 0.25, 0.25, 0.3297], ["Ru", "2a", 0.75, 0.25, 0], ["B", "2c", 0.25, 0.25, 0.8407], ["N", "2c", 0.25, 0.25, 0.6534]], "relaxed_in": "r²SCAN", "starting_structure": "a calculated one, made by putting other elements into a structure from the Materials Project or the Crystallography Open Database and relaxing it with the learned potential PET-OMat", "slab": {"atoms": 16, "thickness_A": 15.7, "surface_cell": {"a": 3.77, "b": 3.77, "gamma": 90.0}}}, "ground_state": {"method": "r²SCAN", "program": "dft", "energy_above_hull_meV_per_atom": 15, "magnetic_order": "antiferromagnetic", "kind_of_order_is_decided_in_this_method": false}, "notes_on_the_results": {"notes": ["The slab loses the crystal's weak moments, of up to 0.18 μB, so its energy is counted from the crystal without them. A run can lose moments even where they would lower its energy, so a slab with moments may be lower.", "The remaining notes are on the crystal's structure and ground state.", "The magnetic order is undecided, since the lowest states are too close to rank with confidence. Only some starts reach its moments, and DFT often gives such a metal moments that the real one lacks, so this one's may not be real."]}, "run_times": {"this_property": ["The learned potential PET-OMat, first guess at the structure, which DFT may not use (16 atoms): 7 s on 4 vCPUs (AMD EPYC).", "The learned potential PET-OMat, screening and relaxations of candidate slabs, 4 runs: from 43 s (at most 96 atoms, 1 face) to 3.0 min (at most 96 atoms, 10 faces) on 16 vCPUs, summing to 6.5 min.", "r²SCAN relaxation in a fixed cell, 7 runs (spin-polarised, cell with vacuum): from 19 s (16 atoms, 100 k-points, 5 steps) to 7.5 min (64 atoms, 21 k-points, 7 steps) on 16 vCPUs, summing to 28 min.", "r²SCAN single point (16 atoms, 225 k-points, cell with vacuum): 50 s on 4 vCPUs (Intel Xeon).", "r²SCAN single point, 12 runs: from 16 s (16 atoms, 1,125 k-points, spin-polarised) to 5.0 min (64 atoms, 44 k-points, spin-polarised, cell with vacuum) on 16 vCPUs, summing to 19 min.", "Together these used 14 vCPU-hours.", "These runs were for 5 cuts of its faces together."]}}